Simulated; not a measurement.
{"formula": "BaMnS3", "space_group": "C2/c", "property": "refractive index and optical absorption", "method": {"name": "r²SCAN by independent particles, moved to HSE06's gap, without excitons, local fields, phonons or spin–orbit coupling", "program": "dft", "known_error": "We have no test on magnets, and in our tests on 54 other crystals with direct gaps over 1.2 eV, it missed the refractive index measured below the gap by 3% on average."}, "notes": ["In a magnet one shift for all transitions is crude, and those within an ion's own shell, which colour many such crystals, are missing.", "HSE06 can hold up moments and open a false gap in a compound that is really a metal, as many with one d electron or a mixed valence are.", "The onsets share the error of HSE06's gap. In our tests on 44 magnetic insulators of 3d metals, HSE06 missed the measured gap, mostly an edge of absorption, by 0.7 eV on average, and was usually too wide.", "The remaining notes are on the crystal's structure and ground state.", "r²SCAN can choose the wrong magnetic order, or give one to a crystal that really has none."], "caution": "The crystal's structure or ground state is in some doubt; see the notes after the results.", "structure": {"cell": {"a": 6.718, "b": 11.58, "c": 5.799, "beta": 95.71}, "sites": [["Ba", "4e", 0, 0.3317, 0.25], ["Mn", "4a", 0, 0, 0], ["S", "4e", 0, 0.8402, 0.25], ["S", "8f", 0.2393, 0.0787, 0.2778]], "relaxed_in": "r²SCAN", "starting_structure": "a calculated one from the Open Quantum Materials Database"}, "values": {"refractive_index_at_long_wavelengths": 3.11, "electronic_permittivity": 9.68, "refractive_index_at_589_nm": 3.67, "refractive_index_at_589_nm_by_polarisation": {"perpendicular to the bc plane": 3.34, "along b": 3.39, "along c": 4.22}, "birefringence_at_long_wavelengths": 0.371, "birefringence_at_589_nm": 0.878, "abbe_number": null, "onset_of_direct_absorption_at_1_per_μm_eV": 0.97, "onset_above_band_gap_eV": 0.12, "onset_of_direct_absorption_at_10_per_μm_eV": 1.73, "direct_absorption_at_589_nm_per_μm": 17, "efficiency_of_an_ideal_solar_cell_0.5_μm_thick_by_direct_absorption_percent": 25.2}, "ground_state": {"method": "r²SCAN", "program": "dft", "energy_above_hull_meV_per_atom": 0, "magnetic_order": "antiferromagnetic"}, "notes_on_the_results": {"notes": ["Every transition is moved up by 0.37 eV, which makes the least direct gap 0.86 eV, as in HSE06. That is also its band gap, to within 0.02 eV.", "The transition across r²SCAN's least direct gap is forbidden or nearly so: its Kane energy 2|p|²/m is under 0.01 eV. The first transition at that point whose mean Kane energy is 1 eV or more lies 1.56 eV higher.", "Some polarisation reaches 1 per μm at 0.90 eV, and at 1.25 eV all of them do, a spread of 0.35 eV. The first polarisation lies at 30° from c and the last at 30° from a, 84° apart.", "Up to 8 eV, the mean ε₂, smoothed by 0.1 eV, has peaks of 13 at 2.5 eV, 5.9 at 5.3 eV, 5.8 at 6.1 eV and 4.8 at 7.6 eV.", "Light of 589 nm lies above the direct gap, so the index there is the real part of a complex one, which we haven't tested and which can change fast with the wavelength. The mean index doesn't rise from 656 nm to 486, where it is 3.63 and 3.31, so it has no Abbe number.", "Sunlight (AM1.5G) offers 52.3 mA/cm² above the band gap of 0.85 eV, of which a film 500 nm thick on a mirror, with no reflection at its front, absorbs 48.3. With only the radiative loss of a perfect absorber with that gap, a film's efficiency would be 25.2%.", "The remaining notes are on the crystal's structure and ground state.", "Without a U, the gap in r²SCAN of a compound with moments on an open d shell can be several times too narrow."]}, "run_times": {"this_property": ["HSE06 single point with band energies, 2 runs (20 atoms, 18 k-points, bands at 7 k-points, spin-polarised): 35 to 41 s each on 16 vCPUs (AMD EPYC).", "PBEsol+U single point, 6 runs (20 atoms, 6 k-points, spin-polarised): 8 to 11 s each on 4 vCPUs (AMD EPYC), summing to 57 s.", "PBEsol+U search for the lowest filling of the orbitals (20 atoms, 6 k-points, spin-polarised, light settings): 9 s on 4 vCPUs (AMD EPYC).", "r²SCAN single point with independent-particle optics (20 atoms, 84 k-points, 210 bands, k·p interpolation between the k-points, spin-polarised): 95 s on 16 vCPUs (AMD EPYC).", "r²SCAN single point with independent-particle optics (20 atoms, 84 k-points, 1 k-point for the optics, 65 empty bands, spin-polarised): 41 s on 16 vCPUs (AMD EPYC).", "Together these used 61 vCPU-minutes."]}}